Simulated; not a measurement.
{"material": "amorphous Zr₀.₉La₀.₁O₁.₉₅ on GaN", "family": "amorphous insulators on GaN and silicon carbide", "design": {"channel": "GaN", "host": "Zr", "guest": "La", "share": 0.1, "nitrogen": 0}, "what": "one periodic stack of amorphous Zr₀.₉La₀.₁O₁.₉₅ and GaN(0001), with two interfaces", "formula": "Ga120La4Zr32H18N120O79", "method": "Quenched from the melt with the learned potential PET-MAD, and partly relaxed in r²SCAN with the channel's inner planes held. The barriers use this stack's line-up, HSE06 edges for the channel, and dielectric-dependent PBE0 edges for the vibrating glass. The channel is two mirrored halves, whose backs are capped with hydrogen and face each other across a gap.", "check_against_measurements": {"summary": "Barriers for holes were compared with 18 photoemission values from three groups, mostly of simple oxides on GaN. A change of insulator within one group's values was 0.63 eV off, against 1.03 eV for predicting no change, but among the metal oxides alone it was hardly better than predicting no change. Barriers for electrons failed the same check (1.6 eV off, no better than no change), and oxynitrides, the interface's own dipole and the other properties are unchecked.", "properties": {"barrier for holes": {"bar": "missed, with an error in a change of 0.63 eV, where 0.5 was allowed and predicting no change gives 1.03", "least_change_taken_as_resolved": "0.65 eV"}}, "failed": {"barrier for electrons": "an error in a change of 1.63 eV, against a bar of 0.50 and 1.60 for predicting no change"}}, "known_limit": "Against 12 measured cases on GaN and SiC, ten of this method's conduction edges were within about 0.8 eV, as often high as low. MgO's was about 3 eV too low, and that of an oxide of Al and Ti 1.5 eV too high. So a change in the barrier for electrons between insulators was no better than predicting none.", "caveats": ["By our own rule, a cell is partly crystallised if its cations' strongest Bragg peak is over half a perfect crystal's. Glassy ones have 0.15 to 0.4 of it, and some lie between.", "The hybrid's gaps of these glasses can miss those of real films by about 2 eV either way. Silica's is 9.9 eV against a measured 8.9 (Afanas'ev and Stesmans, 2000), and MgO's barriers on GaN are 2.3 eV for holes and 0.1 for electrons, against a measured 1.2 and 2.8 (Supardan and colleagues, 2019)."], "against_photoemission": "This very pair wasn't compared. In the check's ZrO₂ on GaN, the insulator's conduction edge over the channel's valence edge is 0.32 eV below one group's measured value, and the barrier for holes is 0.75 eV above one group's measured value. This design may miss by another amount.", "quench_ps": 13.8, "partly_crystallised": false, "strongest_bragg_peak_of_the_cations": 0.252, "barriers_ev": {"electrons": 1.168, "holes": 1.245}, "r2scan_gap_at_one_k_point_ev": 2.269, "largest_force_left_ev_angstrom": 0.072, "structure_from_learned_potential": {"lattice_angstrom": [[9.567, 5.524, 0.0], [-9.567, 5.524, 0.0], [0.0, 0.0, 45.171]], "sites_fractional": [["Ga", 0.9941, 0.4979, 0.622], ["Ga", 0.1679, 0.83, 0.6216], ["Ga", 0.994, 0.992, 0.6221], ["Ga", 0.1569, 0.324, 0.6193], ["Ga", 0.3229, 0.6583, 0.6212], ["Ga", 0.328, 0.1599, 0.622], ["Ga", 0.4898, 0.4922, 0.6215], ["Ga", 0.6584, 0.8261, 0.6206], ["Ga", 0.4967, 0.9939, 0.618], ["Ga", 0.6624, 0.3276, 0.6223], ["Ga", 0.8235, 0.6591, 0.6209], ["Ga", 0.8288, 0.1645, 0.6224], ["N", 0.1605, 0.6601, 0.6066], ["N", 0.3307, 0.9968, 0.606], ["N", 0.1608, 0.1578, 0.6073], ["N", 0.3263, 0.4938, 0.6067], ["N", 0.492, 0.8233, 0.6065], ["N", 0.496, 0.3296, 0.6081], ["N", 0.6574, 0.6597, 0.6071], ["N", 0.8267, 0.9956, 0.6079], ["N", 0.6644, 0.1635, 0.6066], ["N", 0.8259, 0.4946, 0.6072], ["N", 0.9949, 0.8257, 0.6079], ["N", 0.9925, 0.3299, 0.6071], ["Ga", 0.1658, 0.6658, 0.5638], ["Ga", 0.3325, 0.9997, 0.5633], ["Ga", 0.1661, 0.165, 0.5639], ["Ga", 0.333, 0.4998, 0.5636], ["Ga", 0.4989, 0.8315, 0.5633], ["Ga", 0.4999, 0.3329, 0.5643], ["Ga", 0.6655, 0.6656, 0.5637], ["Ga", 0.8328, 0.0, 0.5642], ["Ga", 0.6673, 0.1671, 0.5636], ["Ga", 0.8325, 0.4991, 0.564], ["Ga", 0.9997, 0.8324, 0.5643], ["Ga", 0.9986, 0.3332, 0.5639], ["N", 0.0, 0.5, 0.5495], ["N", 0.1667, 0.8333, 0.5495], ["N", 0.0, 0.0, 0.5495], ["N", 0.1667, 0.3333, 0.5495], ["N", 0.3333, 0.6667, 0.5495], ["N", 0.3333, 0.1667, 0.5495], ["N", 0.5, 0.5, 0.5495], ["N", 0.6667, 0.8333, 0.5495], ["N", 0.5, 0.0, 0.5495], ["N", 0.6667, 0.3333, 0.5495], ["N", 0.8333, 0.6667, 0.5495], ["N", 0.8333, 0.1667, 0.5495], ["Ga", 0.0, 0.5, 0.5061], ["Ga", 0.1667, 0.8333, 0.5061], ["Ga", 0.0, 0.0, 0.5061], ["Ga", 0.1667, 0.3333, 0.5061], ["Ga", 0.3333, 0.6667, 0.5061], ["Ga", 0.3333, 0.1667, 0.5061], ["Ga", 0.5, 0.5, 0.5061], ["Ga", 0.6667, 0.8333, 0.5061], ["Ga", 0.5, 0.0, 0.5061], ["Ga", 0.6667, 0.3333, 0.5061], ["Ga", 0.8333, 0.6667, 0.5061], ["Ga", 0.8333, 0.1667, 0.5061], ["N", 0.1667, 0.6667, 0.492], ["N", 0.3333, 1.0, 0.492], ["N", 0.1667, 0.1667, 0.492], ["N", 0.3333, 0.5, 0.492], ["N", 0.5, 0.8333, 0.492], ["N", 0.5, 0.3333, 0.492], ["N", 0.6667, 0.6667, 0.492], ["N", 0.8333, 1.0, 0.492], ["N", 0.6667, 0.1667, 0.492], ["N", 0.8333, 0.5, 0.492], ["N", 0.0, 0.8333, 0.492], ["N", 1.0, 0.3333, 0.492], ["Ga", 0.1667, 0.6667, 0.4487], ["Ga", 0.3333, 1.0, 0.4487], ["Ga", 0.1667, 0.1667, 0.4487], ["Ga", 0.3333, 0.5, 0.4487], ["Ga", 0.5, 0.8333, 0.4487], ["Ga", 0.5, 0.3333, 0.4487], ["Ga", 0.6667, 0.6667, 0.4487], ["Ga", 0.8333, 1.0, 0.4487], ["Ga", 0.6667, 0.1667, 0.4487], ["Ga", 0.8333, 0.5, 0.4487], ["Ga", 0.0, 0.8333, 0.4487], ["Ga", 1.0, 0.3333, 0.4487], ["N", 0.0, 0.5, 0.4345], ["N", 0.1667, 0.8333, 0.4345], ["N", 0.0, 0.0, 0.4345], ["N", 0.1667, 0.3333, 0.4345], ["N", 0.3333, 0.6667, 0.4345], ["N", 0.3333, 0.1667, 0.4345], ["N", 0.5, 0.5, 0.4345], ["N", 0.6667, 0.8333, 0.4345], ["N", 0.5, 0.0, 0.4345], ["N", 0.6667, 0.3333, 0.4345], ["N", 0.8333, 0.6667, 0.4345], ["N", 0.8333, 0.1667, 0.4345], ["Ga", 0.0, 0.5, 0.3912], ["Ga", 0.1667, 0.8333, 0.3912], ["Ga", 0.0, 0.0, 0.3912], ["Ga", 0.1667, 0.3333, 0.3912], ["Ga", 0.3333, 0.6667, 0.3912], ["Ga", 0.3333, 0.1667, 0.3912], ["Ga", 0.5, 0.5, 0.3912], ["Ga", 0.6667, 0.8333, 0.3912], ["Ga", 0.5, 0.0, 0.3912], ["Ga", 0.6667, 0.3333, 0.3912], ["Ga", 0.8333, 0.6667, 0.3912], ["Ga", 0.8333, 0.1667, 0.3912], ["N", 0.1667, 0.6667, 0.377], ["N", 0.3333, 1.0, 0.377], ["N", 0.1667, 0.1667, 0.377], ["N", 0.3333, 0.5, 0.377], ["N", 0.5, 0.8333, 0.377], ["N", 0.5, 0.3333, 0.377], ["N", 0.6667, 0.6667, 0.377], ["N", 0.8333, 1.0, 0.377], ["N", 0.6667, 0.1667, 0.377], ["N", 0.8333, 0.5, 0.377], ["N", 0.0, 0.8333, 0.377], ["N", 1.0, 0.3333, 0.377], ["H", 0.3333, 1.0, 0.3544], ["H", 0.1667, 0.1667, 0.3544], ["H", 0.3333, 0.5, 0.3544], ["H", 0.5, 0.8333, 0.3544], ["H", 0.6667, 0.6667, 0.3544], ["H", 0.6667, 0.1667, 0.3544], ["H", 0.8333, 0.5, 0.3544], ["H", 0.0, 0.8333, 0.3544], ["H", 1.0, 0.3333, 0.3544], ["Ga", 0.0061, 0.5032, 0.0], ["Ga", 0.1725, 0.8387, 0.0019], ["Ga", 0.0062, 0.0081, 0.9993], ["Ga", 0.1723, 0.3389, 0.0026], ["Ga", 0.3415, 0.6711, 0.0011], ["Ga", 0.3422, 0.1726, 0.0023], ["Ga", 0.5086, 0.5051, 0.0005], ["Ga", 0.6733, 0.8355, 0.0014], ["Ga", 0.5055, 0.0064, 0.9992], ["Ga", 0.676, 0.3387, 0.0004], ["Ga", 0.8393, 0.6673, 0.9999], ["Ga", 0.8325, 0.1649, 0.997], ["N", 0.1726, 0.6705, 0.0143], ["N", 0.3395, 0.0035, 0.0151], ["N", 0.1734, 0.1711, 0.0149], ["N", 0.3425, 0.5057, 0.0152], ["N", 0.5071, 0.8403, 0.0138], ["N", 0.5089, 0.3396, 0.0144], ["N", 0.6742, 0.669, 0.0148], ["N", 0.8392, 0.0038, 0.0139], ["N", 0.6716, 0.1702, 0.0139], ["N", 0.8405, 0.5039, 0.0147], ["N", 0.0032, 0.8378, 0.0133], ["N", 0.9995, 0.3331, 0.0135], ["Ga", 0.1672, 0.6667, 0.0576], ["Ga", 0.3348, 0.0003, 0.058], ["Ga", 0.1671, 0.1667, 0.0579], ["Ga", 0.335, 0.501, 0.058], ["Ga", 0.5011, 0.8348, 0.0573], ["Ga", 0.5017, 0.3347, 0.0577], ["Ga", 0.6677, 0.6668, 0.0577], ["Ga", 0.8346, 0.0014, 0.0571], ["Ga", 0.6678, 0.167, 0.057], ["Ga", 0.8342, 0.5005, 0.0576], ["Ga", 0.9998, 0.834, 0.0571], ["Ga", 0.9986, 0.3326, 0.057], ["N", 0.0, 0.5, 0.0717], ["N", 0.1667, 0.8333, 0.0717], ["N", 0.0, 0.0, 0.0717], ["N", 0.1667, 0.3333, 0.0717], ["N", 0.3333, 0.6667, 0.0717], ["N", 0.3333, 0.1667, 0.0717], ["N", 0.5, 0.5, 0.0717], ["N", 0.6667, 0.8333, 0.0717], ["N", 0.5, 0.0, 0.0717], ["N", 0.6667, 0.3333, 0.0717], ["N", 0.8333, 0.6667, 0.0717], ["N", 0.8333, 0.1667, 0.0717], ["Ga", 0.0, 0.5, 0.115], ["Ga", 0.1667, 0.8333, 0.115], ["Ga", 0.0, 0.0, 0.115], ["Ga", 0.1667, 0.3333, 0.115], ["Ga", 0.3333, 0.6667, 0.115], ["Ga", 0.3333, 0.1667, 0.115], ["Ga", 0.5, 0.5, 0.115], ["Ga", 0.6667, 0.8333, 0.115], ["Ga", 0.5, 0.0, 0.115], ["Ga", 0.6667, 0.3333, 0.115], ["Ga", 0.8333, 0.6667, 0.115], ["Ga", 0.8333, 0.1667, 0.115], ["N", 0.1667, 0.6667, 0.1292], ["N", 0.3333, 1.0, 0.1292], ["N", 0.1667, 0.1667, 0.1292], ["N", 0.3333, 0.5, 0.1292], ["N", 0.5, 0.8333, 0.1292], ["N", 0.5, 0.3333, 0.1292], ["N", 0.6667, 0.6667, 0.1292], ["N", 0.8333, 1.0, 0.1292], ["N", 0.6667, 0.1667, 0.1292], ["N", 0.8333, 0.5, 0.1292], ["N", 0.0, 0.8333, 0.1292], ["N", 1.0, 0.3333, 0.1292], ["Ga", 0.1667, 0.6667, 0.1725], ["Ga", 0.3333, 1.0, 0.1725], ["Ga", 0.1667, 0.1667, 0.1725], ["Ga", 0.3333, 0.5, 0.1725], ["Ga", 0.5, 0.8333, 0.1725], ["Ga", 0.5, 0.3333, 0.1725], ["Ga", 0.6667, 0.6667, 0.1725], ["Ga", 0.8333, 1.0, 0.1725], ["Ga", 0.6667, 0.1667, 0.1725], ["Ga", 0.8333, 0.5, 0.1725], ["Ga", 0.0, 0.8333, 0.1725], ["Ga", 1.0, 0.3333, 0.1725], ["N", 0.0, 0.5, 0.1867], ["N", 0.1667, 0.8333, 0.1867], ["N", 0.0, 0.0, 0.1867], ["N", 0.1667, 0.3333, 0.1867], ["N", 0.3333, 0.6667, 0.1867], ["N", 0.3333, 0.1667, 0.1867], ["N", 0.5, 0.5, 0.1867], ["N", 0.6667, 0.8333, 0.1867], ["N", 0.5, 0.0, 0.1867], ["N", 0.6667, 0.3333, 0.1867], ["N", 0.8333, 0.6667, 0.1867], ["N", 0.8333, 0.1667, 0.1867], ["Ga", 0.0, 0.5, 0.23], ["Ga", 0.1667, 0.8333, 0.23], ["Ga", 0.0, 0.0, 0.23], ["Ga", 0.1667, 0.3333, 0.23], ["Ga", 0.3333, 0.6667, 0.23], ["Ga", 0.3333, 0.1667, 0.23], ["Ga", 0.5, 0.5, 0.23], ["Ga", 0.6667, 0.8333, 0.23], ["Ga", 0.5, 0.0, 0.23], ["Ga", 0.6667, 0.3333, 0.23], ["Ga", 0.8333, 0.6667, 0.23], ["Ga", 0.8333, 0.1667, 0.23], ["N", 0.1667, 0.6667, 0.2442], ["N", 0.3333, 1.0, 0.2442], ["N", 0.1667, 0.1667, 0.2442], ["N", 0.3333, 0.5, 0.2442], ["N", 0.5, 0.8333, 0.2442], ["N", 0.5, 0.3333, 0.2442], ["N", 0.6667, 0.6667, 0.2442], ["N", 0.8333, 1.0, 0.2442], ["N", 0.6667, 0.1667, 0.2442], ["N", 0.8333, 0.5, 0.2442], ["N", 0.0, 0.8333, 0.2442], ["N", 1.0, 0.3333, 0.2442], ["H", 0.3333, 1.0, 0.2667], ["H", 0.1667, 0.1667, 0.2667], ["H", 0.3333, 0.5, 0.2667], ["H", 0.5, 0.8333, 0.2667], ["H", 0.6667, 0.6667, 0.2667], ["H", 0.6667, 0.1667, 0.2667], ["H", 0.8333, 0.5, 0.2667], ["H", 0.0, 0.8333, 0.2667], ["H", 1.0, 0.3333, 0.2667], ["O", 0.3716, 0.442, 0.8373], ["Zr", 0.2075, 0.7057, 0.935], ["O", 0.342, 0.8374, 0.9058], ["O", 0.3908, 0.9444, 0.7107], ["Zr", 0.5285, 0.1902, 0.9337], ["O", 0.829, 0.6444, 0.9582], ["O", 0.5213, 0.521, 0.9585], ["Zr", 0.5455, 0.1952, 0.7541], ["O", 0.9244, 0.5569, 0.7868], ["O", 0.9624, 0.9668, 0.6623], ["O", 0.2511, 0.6618, 0.8019], ["O", 0.0621, 0.0779, 0.8853], ["La", 0.1875, 0.0532, 0.8063], ["O", 0.1857, 0.8576, 0.9604], ["Zr", 0.3033, 0.951, 0.8741], ["O", 0.6861, 0.3576, 0.7766], ["O", 0.0951, 0.3262, 0.8727], ["Zr", 0.758, 0.7935, 0.8102], ["O", 0.4249, 0.9323, 0.8437], ["O", 0.9679, 0.4973, 0.6623], ["O", 0.8295, 0.2044, 0.8348], ["O", 0.1128, 0.8843, 0.904], ["Zr", 0.4259, 0.857, 0.8036], ["Zr", 0.3439, 0.4882, 0.9356], ["O", 0.7971, 0.9363, 0.7771], ["O", 0.61, 0.544, 0.7282], ["O", 0.0431, 0.6248, 0.9051], ["Zr", 0.74, 0.2283, 0.8753], ["O", 0.6612, 0.2947, 0.6632], ["O", 0.468, 0.4953, 0.6641], ["O", 0.6728, 0.6356, 0.7805], ["Zr", 0.6963, 0.6849, 0.9338], ["O", 0.137, 0.2189, 0.8287], ["O", 0.8054, 0.6221, 0.8999], ["O", 0.5189, 0.03, 0.9579], ["O", 0.9512, 0.7361, 0.7428], ["Zr", 0.8227, 0.9919, 0.6847], ["O", 0.2633, 0.306, 0.9135], ["O", 0.1043, 0.8213, 0.8485], ["O", 0.009, 0.3752, 0.7164], ["O", 0.1854, 0.8248, 0.6611], ["La", 0.6182, 0.9336, 0.9236], ["O", 0.7027, 0.6562, 0.848], ["O", 0.9046, 0.3637, 0.901], ["O", 0.3383, 0.4826, 0.7782], ["O", 0.6719, 0.3519, 0.903], ["O", 0.3154, 0.6458, 0.6633], ["Zr", 0.9539, 0.1335, 0.8519], ["Zr", 0.9465, 0.8548, 0.8804], ["O", 0.2296, 0.3348, 0.7228], ["Zr", 0.4864, 0.1305, 0.684], ["O", 0.5251, 0.7999, 0.7675], ["Zr", 0.8539, 0.3542, 0.8023], ["Zr", 0.0236, 0.2692, 0.749], ["O", 0.3465, 0.6733, 0.9601], ["O", 0.6792, 0.8176, 0.9609], ["O", 0.1869, 0.3651, 0.9628], ["Zr", 0.4477, 0.8286, 0.6892], ["Zr", 0.6442, 0.6455, 0.6882], ["O", 0.824, 0.2088, 0.7686], ["Zr", 0.4863, 0.6256, 0.8601], ["La", 0.0078, 0.751, 0.6899], ["O", 0.2533, 0.8819, 0.7942], ["Zr", 0.4993, 0.6138, 0.7552], ["O", 0.0242, 0.5125, 0.835], ["Zr", 0.2555, 0.1703, 0.7315], ["Zr", 0.6882, 0.0072, 0.7516], ["O", 0.1104, 0.9838, 0.719], ["Zr", 0.8587, 0.498, 0.9297], ["Zr", 0.9444, 0.915, 0.7485], ["O", 0.0945, 0.1243, 0.7641], ["O", 0.2923, 0.6029, 0.8563], ["O", 0.4459, 0.6437, 0.7122], ["O", 0.6337, 0.9266, 0.7111], ["O", 0.1558, 0.3251, 0.6596], ["O", 0.5629, 0.7746, 0.827], ["O", 0.893, 0.078, 0.727], ["O", 0.5104, 0.9832, 0.6587], ["O", 0.3641, 0.1689, 0.9616], ["Zr", 0.276, 0.2717, 0.8691], ["O", 0.3136, 0.1257, 0.8516], ["O", 0.6458, 0.814, 0.663], ["Zr", 0.0875, 0.7081, 0.8099], ["O", 0.5224, 0.6663, 0.9064], ["O", 0.2123, 0.5344, 0.9143], ["O", 0.8183, 0.1375, 0.9567], ["O", 0.5451, 0.0372, 0.7776], ["O", 0.7255, 0.3626, 0.8426], ["Zr", 0.6752, 0.4804, 0.8681], ["Zr", 0.1898, 0.0231, 0.9375], ["O", 0.0423, 0.043, 0.9585], ["O", 0.963, 0.8388, 0.7945], ["O", 0.5736, 0.092, 0.8986], ["O", 0.8249, 0.4899, 0.7155], ["O", 0.4545, 0.238, 0.7181], ["O", 0.8142, 0.0973, 0.8878], ["O", 0.3521, 0.1115, 0.907], ["O", 0.6612, 0.1816, 0.7201], ["O", 0.8048, 0.8159, 0.7115], ["O", 0.013, 0.5309, 0.9593], ["La", 0.0079, 0.217, 0.9261], ["O", 0.8927, 0.9308, 0.8429], ["Zr", 0.2867, 0.4649, 0.685], ["Zr", 0.8446, 0.3495, 0.6904], ["Zr", 0.2256, 0.4707, 0.814], ["O", 0.3546, 0.1614, 0.7692], ["O", 0.3472, 0.1519, 0.662], ["O", 0.4888, 0.4342, 0.8806], ["O", 0.8113, 0.8592, 0.9086], ["Zr", 0.7841, 0.5545, 0.753], ["O", 0.0492, 0.3713, 0.7893], ["Zr", 0.0967, 0.511, 0.8771], ["O", 0.7869, 0.6419, 0.662], ["O", 0.6918, 0.3472, 0.9591], ["O", 0.8323, 0.164, 0.6646]]}, "structure_after_r2scan": {"lattice_angstrom": [[9.567, 5.524, 0.0], [-9.567, 5.524, 0.0], [0.0, 0.0, 45.171]], "sites_fractional": [["Ga", 0.9929, 0.4975, 0.6218], ["Ga", 0.1668, 0.8296, 0.6212], ["Ga", 0.9932, 0.9924, 0.6221], ["Ga", 0.1573, 0.3248, 0.6192], ["Ga", 0.3226, 0.6587, 0.6208], ["Ga", 0.3275, 0.1597, 0.6215], ["Ga", 0.49, 0.493, 0.6213], ["Ga", 0.6583, 0.8268, 0.6205], ["Ga", 0.4961, 0.9946, 0.618], ["Ga", 0.6611, 0.3271, 0.6223], ["Ga", 0.823, 0.6592, 0.6209], ["Ga", 0.8284, 0.1655, 0.6223], ["N", 0.1597, 0.6598, 0.6065], ["N", 0.3302, 0.9964, 0.6057], ["N", 0.1601, 0.158, 0.6071], ["N", 0.3265, 0.4943, 0.6065], ["N", 0.4918, 0.8242, 0.6064], ["N", 0.4956, 0.33, 0.6079], ["N", 0.6574, 0.6605, 0.607], ["N", 0.8264, 0.9964, 0.6078], ["N", 0.6638, 0.1637, 0.6065], ["N", 0.8246, 0.4944, 0.6071], ["N", 0.9941, 0.826, 0.6078], ["N", 0.9927, 0.3302, 0.607], ["Ga", 0.1656, 0.6657, 0.5637], ["Ga", 0.3326, 0.9997, 0.5633], ["Ga", 0.166, 0.165, 0.5639], ["Ga", 0.333, 0.4998, 0.5636], ["Ga", 0.4989, 0.8317, 0.5633], ["Ga", 0.4999, 0.333, 0.5643], ["Ga", 0.6655, 0.6657, 0.5637], ["Ga", 0.8327, 0.0002, 0.5642], ["Ga", 0.6673, 0.1672, 0.5636], ["Ga", 0.8322, 0.4992, 0.564], ["Ga", 0.9994, 0.8324, 0.5643], ["Ga", 0.9986, 0.3332, 0.5639], ["N", 0.0, 0.5, 0.5495], ["N", 0.1667, 0.8333, 0.5495], ["N", 0.0, 0.0, 0.5495], ["N", 0.1667, 0.3333, 0.5495], ["N", 0.3333, 0.6667, 0.5495], ["N", 0.3333, 0.1667, 0.5495], ["N", 0.5, 0.5, 0.5495], ["N", 0.6667, 0.8333, 0.5495], ["N", 0.5, 0.0, 0.5495], ["N", 0.6667, 0.3333, 0.5495], ["N", 0.8333, 0.6667, 0.5495], ["N", 0.8333, 0.1667, 0.5495], ["Ga", 0.0, 0.5, 0.5061], ["Ga", 0.1667, 0.8333, 0.5061], ["Ga", 0.0, 0.0, 0.5061], ["Ga", 0.1667, 0.3333, 0.5061], ["Ga", 0.3333, 0.6667, 0.5061], ["Ga", 0.3333, 0.1667, 0.5061], ["Ga", 0.5, 0.5, 0.5061], ["Ga", 0.6667, 0.8333, 0.5061], ["Ga", 0.5, 0.0, 0.5061], ["Ga", 0.6667, 0.3333, 0.5061], ["Ga", 0.8333, 0.6667, 0.5061], ["Ga", 0.8333, 0.1667, 0.5061], ["N", 0.1667, 0.6667, 0.492], ["N", 0.3333, 1.0, 0.492], ["N", 0.1667, 0.1667, 0.492], ["N", 0.3333, 0.5, 0.492], ["N", 0.5, 0.8333, 0.492], ["N", 0.5, 0.3333, 0.492], ["N", 0.6667, 0.6667, 0.492], ["N", 0.8333, 1.0, 0.492], ["N", 0.6667, 0.1667, 0.492], ["N", 0.8333, 0.5, 0.492], ["N", 0.0, 0.8333, 0.492], ["N", 1.0, 0.3333, 0.492], ["Ga", 0.1667, 0.6667, 0.4487], ["Ga", 0.3333, 1.0, 0.4487], ["Ga", 0.1667, 0.1667, 0.4487], ["Ga", 0.3333, 0.5, 0.4487], ["Ga", 0.5, 0.8333, 0.4487], ["Ga", 0.5, 0.3333, 0.4487], ["Ga", 0.6667, 0.6667, 0.4487], ["Ga", 0.8333, 1.0, 0.4487], ["Ga", 0.6667, 0.1667, 0.4487], ["Ga", 0.8333, 0.5, 0.4487], ["Ga", 0.0, 0.8333, 0.4487], ["Ga", 1.0, 0.3333, 0.4487], ["N", 0.0, 0.5, 0.4345], ["N", 0.1667, 0.8333, 0.4345], ["N", 0.0, 0.0, 0.4345], ["N", 0.1667, 0.3333, 0.4345], ["N", 0.3333, 0.6667, 0.4345], ["N", 0.3333, 0.1667, 0.4345], ["N", 0.5, 0.5, 0.4345], ["N", 0.6667, 0.8333, 0.4345], ["N", 0.5, 0.0, 0.4345], ["N", 0.6667, 0.3333, 0.4345], ["N", 0.8333, 0.6667, 0.4345], ["N", 0.8333, 0.1667, 0.4345], ["Ga", 0.0, 0.5, 0.3912], ["Ga", 0.1667, 0.8333, 0.3912], ["Ga", 0.0, 0.0, 0.3912], ["Ga", 0.1667, 0.3333, 0.3912], ["Ga", 0.3333, 0.6667, 0.3912], ["Ga", 0.3333, 0.1667, 0.3912], ["Ga", 0.5, 0.5, 0.3912], ["Ga", 0.6667, 0.8333, 0.3912], ["Ga", 0.5, 0.0, 0.3912], ["Ga", 0.6667, 0.3333, 0.3912], ["Ga", 0.8333, 0.6667, 0.3912], ["Ga", 0.8333, 0.1667, 0.3912], ["N", 0.1667, 0.6667, 0.377], ["N", 0.3333, 1.0, 0.377], ["N", 0.1667, 0.1667, 0.377], ["N", 0.3333, 0.5, 0.377], ["N", 0.5, 0.8333, 0.377], ["N", 0.5, 0.3333, 0.377], ["N", 0.6667, 0.6667, 0.377], ["N", 0.8333, 1.0, 0.377], ["N", 0.6667, 0.1667, 0.377], ["N", 0.8333, 0.5, 0.377], ["N", 0.0, 0.8333, 0.377], ["N", 1.0, 0.3333, 0.377], ["H", 0.3333, 1.0, 0.3544], ["H", 0.1667, 0.1667, 0.3544], ["H", 0.3333, 0.5, 0.3544], ["H", 0.5, 0.8333, 0.3544], ["H", 0.6667, 0.6667, 0.3544], ["H", 0.6667, 0.1667, 0.3544], ["H", 0.8333, 0.5, 0.3544], ["H", 0.0, 0.8333, 0.3544], ["H", 1.0, 0.3333, 0.3544], ["Ga", 0.0062, 0.5055, 0.9997], ["Ga", 0.1728, 0.8407, 0.0019], ["Ga", 0.0067, 0.0104, 0.9991], ["Ga", 0.1726, 0.3408, 0.0021], ["Ga", 0.3421, 0.6734, 0.001], ["Ga", 0.3429, 0.1749, 0.0022], ["Ga", 0.5091, 0.507, 0.0], ["Ga", 0.6736, 0.8379, 0.0012], ["Ga", 0.5063, 0.009, 0.9989], ["Ga", 0.677, 0.3408, 0.0001], ["Ga", 0.8391, 0.6693, 0.9997], ["Ga", 0.8334, 0.1669, 0.9968], ["N", 0.1731, 0.6724, 0.0142], ["N", 0.3403, 0.0057, 0.015], ["N", 0.1741, 0.1734, 0.0148], ["N", 0.3431, 0.5075, 0.0149], ["N", 0.5076, 0.8426, 0.0138], ["N", 0.5101, 0.342, 0.0143], ["N", 0.6742, 0.6711, 0.0146], ["N", 0.8399, 0.0058, 0.0138], ["N", 0.6724, 0.1723, 0.0138], ["N", 0.8411, 0.5062, 0.0146], ["N", 0.0036, 0.8398, 0.0132], ["N", 0.0002, 0.3355, 0.0134], ["Ga", 0.1671, 0.6668, 0.0575], ["Ga", 0.335, 0.0007, 0.0579], ["Ga", 0.1672, 0.1671, 0.0577], ["Ga", 0.335, 0.5011, 0.0578], ["Ga", 0.5011, 0.8352, 0.0572], ["Ga", 0.5019, 0.335, 0.0576], ["Ga", 0.6676, 0.6669, 0.0576], ["Ga", 0.8347, 0.0016, 0.057], ["Ga", 0.6678, 0.1672, 0.0569], ["Ga", 0.8342, 0.5007, 0.0575], ["Ga", 0.9997, 0.8342, 0.0571], ["Ga", 0.9986, 0.3329, 0.0568], ["N", 0.0, 0.5, 0.0717], ["N", 0.1667, 0.8333, 0.0717], ["N", 0.0, 0.0, 0.0717], ["N", 0.1667, 0.3333, 0.0717], ["N", 0.3333, 0.6667, 0.0717], ["N", 0.3333, 0.1667, 0.0717], ["N", 0.5, 0.5, 0.0717], ["N", 0.6667, 0.8333, 0.0717], ["N", 0.5, 0.0, 0.0717], ["N", 0.6667, 0.3333, 0.0717], ["N", 0.8333, 0.6667, 0.0717], ["N", 0.8333, 0.1667, 0.0717], ["Ga", 0.0, 0.5, 0.115], ["Ga", 0.1667, 0.8333, 0.115], ["Ga", 0.0, 0.0, 0.115], ["Ga", 0.1667, 0.3333, 0.115], ["Ga", 0.3333, 0.6667, 0.115], ["Ga", 0.3333, 0.1667, 0.115], ["Ga", 0.5, 0.5, 0.115], ["Ga", 0.6667, 0.8333, 0.115], ["Ga", 0.5, 0.0, 0.115], ["Ga", 0.6667, 0.3333, 0.115], ["Ga", 0.8333, 0.6667, 0.115], ["Ga", 0.8333, 0.1667, 0.115], ["N", 0.1667, 0.6667, 0.1292], ["N", 0.3333, 1.0, 0.1292], ["N", 0.1667, 0.1667, 0.1292], ["N", 0.3333, 0.5, 0.1292], ["N", 0.5, 0.8333, 0.1292], ["N", 0.5, 0.3333, 0.1292], ["N", 0.6667, 0.6667, 0.1292], ["N", 0.8333, 1.0, 0.1292], ["N", 0.6667, 0.1667, 0.1292], ["N", 0.8333, 0.5, 0.1292], ["N", 0.0, 0.8333, 0.1292], ["N", 1.0, 0.3333, 0.1292], ["Ga", 0.1667, 0.6667, 0.1725], ["Ga", 0.3333, 1.0, 0.1725], ["Ga", 0.1667, 0.1667, 0.1725], ["Ga", 0.3333, 0.5, 0.1725], ["Ga", 0.5, 0.8333, 0.1725], ["Ga", 0.5, 0.3333, 0.1725], ["Ga", 0.6667, 0.6667, 0.1725], ["Ga", 0.8333, 1.0, 0.1725], ["Ga", 0.6667, 0.1667, 0.1725], ["Ga", 0.8333, 0.5, 0.1725], ["Ga", 0.0, 0.8333, 0.1725], ["Ga", 1.0, 0.3333, 0.1725], ["N", 0.0, 0.5, 0.1867], ["N", 0.1667, 0.8333, 0.1867], ["N", 0.0, 0.0, 0.1867], ["N", 0.1667, 0.3333, 0.1867], ["N", 0.3333, 0.6667, 0.1867], ["N", 0.3333, 0.1667, 0.1867], ["N", 0.5, 0.5, 0.1867], ["N", 0.6667, 0.8333, 0.1867], ["N", 0.5, 0.0, 0.1867], ["N", 0.6667, 0.3333, 0.1867], ["N", 0.8333, 0.6667, 0.1867], ["N", 0.8333, 0.1667, 0.1867], ["Ga", 0.0, 0.5, 0.23], ["Ga", 0.1667, 0.8333, 0.23], ["Ga", 0.0, 0.0, 0.23], ["Ga", 0.1667, 0.3333, 0.23], ["Ga", 0.3333, 0.6667, 0.23], ["Ga", 0.3333, 0.1667, 0.23], ["Ga", 0.5, 0.5, 0.23], ["Ga", 0.6667, 0.8333, 0.23], ["Ga", 0.5, 0.0, 0.23], ["Ga", 0.6667, 0.3333, 0.23], ["Ga", 0.8333, 0.6667, 0.23], ["Ga", 0.8333, 0.1667, 0.23], ["N", 0.1667, 0.6667, 0.2442], ["N", 0.3333, 1.0, 0.2442], ["N", 0.1667, 0.1667, 0.2442], ["N", 0.3333, 0.5, 0.2442], ["N", 0.5, 0.8333, 0.2442], ["N", 0.5, 0.3333, 0.2442], ["N", 0.6667, 0.6667, 0.2442], ["N", 0.8333, 1.0, 0.2442], ["N", 0.6667, 0.1667, 0.2442], ["N", 0.8333, 0.5, 0.2442], ["N", 0.0, 0.8333, 0.2442], ["N", 1.0, 0.3333, 0.2442], ["H", 0.3333, 1.0, 0.2667], ["H", 0.1667, 0.1667, 0.2667], ["H", 0.3333, 0.5, 0.2667], ["H", 0.5, 0.8333, 0.2667], ["H", 0.6667, 0.6667, 0.2667], ["H", 0.6667, 0.1667, 0.2667], ["H", 0.8333, 0.5, 0.2667], ["H", 0.0, 0.8333, 0.2667], ["H", 1.0, 0.3333, 0.2667], ["O", 0.3724, 0.4522, 0.8365], ["Zr", 0.2069, 0.709, 0.9351], ["O", 0.336, 0.8426, 0.9056], ["O", 0.3855, 0.9419, 0.7103], ["Zr", 0.528, 0.1962, 0.9335], ["O", 0.8268, 0.6499, 0.9581], ["O", 0.5208, 0.5255, 0.9582], ["Zr", 0.5413, 0.2042, 0.7548], ["O", 0.9238, 0.5657, 0.7864], ["O", 0.9597, 0.9673, 0.6622], ["O", 0.2478, 0.6683, 0.8017], ["O", 0.0586, 0.0865, 0.8839], ["La", 0.1816, 0.0577, 0.8069], ["O", 0.1857, 0.8602, 0.9606], ["Zr", 0.2985, 0.9577, 0.8739], ["O", 0.6843, 0.367, 0.7767], ["O", 0.0948, 0.3356, 0.8721], ["Zr", 0.7543, 0.8032, 0.81], ["O", 0.4178, 0.9406, 0.843], ["O", 0.9625, 0.4933, 0.6618], ["O", 0.8269, 0.2128, 0.8345], ["O", 0.107, 0.8922, 0.9036], ["Zr", 0.4209, 0.8649, 0.803], ["Zr", 0.3434, 0.4948, 0.9356], ["O", 0.7887, 0.9419, 0.7763], ["O", 0.6061, 0.5485, 0.7281], ["O", 0.0427, 0.6332, 0.9051], ["Zr", 0.7389, 0.2371, 0.8751], ["O", 0.6556, 0.2938, 0.6632], ["O", 0.4699, 0.4984, 0.6636], ["O", 0.6709, 0.6458, 0.7799], ["Zr", 0.6953, 0.6916, 0.9335], ["O", 0.1362, 0.2318, 0.8277], ["O", 0.8043, 0.6304, 0.9001], ["O", 0.5189, 0.0352, 0.9577], ["O", 0.9484, 0.7446, 0.7423], ["Zr", 0.8207, 0.9965, 0.6848], ["O", 0.2639, 0.3152, 0.9126], ["O", 0.1017, 0.8329, 0.8476], ["O", 0.0016, 0.3786, 0.7166], ["O", 0.1822, 0.8251, 0.6607], ["La", 0.6217, 0.9424, 0.9231], ["O", 0.705, 0.6676, 0.8479], ["O", 0.9038, 0.3722, 0.9009], ["O", 0.3347, 0.4905, 0.7778], ["O", 0.6701, 0.3605, 0.9028], ["O", 0.3148, 0.6465, 0.6626], ["Zr", 0.953, 0.144, 0.8513], ["Zr", 0.9422, 0.8636, 0.8796], ["O", 0.2266, 0.343, 0.7227], ["Zr", 0.4808, 0.1301, 0.6843], ["O", 0.5176, 0.807, 0.7664], ["Zr", 0.8508, 0.3626, 0.8023], ["Zr", 0.018, 0.2756, 0.7494], ["O", 0.346, 0.6765, 0.9601], ["O", 0.678, 0.8233, 0.9608], ["O", 0.1849, 0.3691, 0.9625], ["Zr", 0.4446, 0.829, 0.6888], ["Zr", 0.6439, 0.6484, 0.6882], ["O", 0.8195, 0.2153, 0.7688], ["Zr", 0.4838, 0.6346, 0.8599], ["La", 0.0095, 0.7716, 0.6899], ["O", 0.2478, 0.887, 0.7928], ["Zr", 0.4968, 0.6219, 0.7549], ["O", 0.022, 0.5219, 0.8352], ["Zr", 0.2513, 0.1795, 0.7329], ["Zr", 0.6816, 0.0153, 0.7507], ["O", 0.1056, 0.9954, 0.7192], ["Zr", 0.8579, 0.5048, 0.9293], ["Zr", 0.9392, 0.9228, 0.7489], ["O", 0.0885, 0.1323, 0.7646], ["O", 0.2908, 0.6113, 0.856], ["O", 0.4461, 0.648, 0.7113], ["O", 0.6318, 0.9307, 0.7103], ["O", 0.1587, 0.3269, 0.6593], ["O", 0.5604, 0.7834, 0.8269], ["O", 0.8883, 0.0846, 0.7268], ["O", 0.5077, 0.985, 0.6586], ["O", 0.3635, 0.1741, 0.9616], ["Zr", 0.2743, 0.2823, 0.8684], ["O", 0.3102, 0.1347, 0.8519], ["O", 0.6454, 0.8165, 0.6626], ["Zr", 0.0856, 0.7138, 0.8099], ["O", 0.52, 0.6731, 0.9066], ["O", 0.2128, 0.5412, 0.9138], ["O", 0.8199, 0.1418, 0.9565], ["O", 0.5399, 0.0451, 0.7775], ["O", 0.7229, 0.3712, 0.8425], ["Zr", 0.6739, 0.4895, 0.8679], ["Zr", 0.189, 0.0241, 0.9379], ["O", 0.0419, 0.0461, 0.9584], ["O", 0.9576, 0.849, 0.7937], ["O", 0.5726, 0.0996, 0.8984], ["O", 0.8155, 0.4927, 0.7155], ["O", 0.4454, 0.2362, 0.7181], ["O", 0.813, 0.1063, 0.8873], ["O", 0.35, 0.1138, 0.9075], ["O", 0.6537, 0.1817, 0.7207], ["O", 0.8025, 0.8209, 0.7113], ["O", 0.0125, 0.5367, 0.9591], ["La", 0.0077, 0.2223, 0.9255], ["O", 0.892, 0.9423, 0.8419], ["Zr", 0.2883, 0.4676, 0.6846], ["Zr", 0.8392, 0.3546, 0.6907], ["Zr", 0.2234, 0.4767, 0.8136], ["O", 0.3524, 0.1719, 0.7703], ["O", 0.3444, 0.15, 0.6612], ["O", 0.4878, 0.4447, 0.8798], ["O", 0.807, 0.8668, 0.9082], ["Zr", 0.7825, 0.5633, 0.7531], ["O", 0.046, 0.3828, 0.7888], ["Zr", 0.0962, 0.5198, 0.8769], ["O", 0.7878, 0.6473, 0.6619], ["O", 0.6928, 0.3514, 0.959], ["O", 0.8301, 0.1658, 0.6642]]}, "definitions": "The barrier for holes is the channel's valence edge less the insulator's, and that for electrons is the insulator's conduction edge less the channel's. By our own rule, the glass's valence edge passes over one filled level for every 20 anions, which in oxides usually puts it 0.2 to 0.7 eV under the highest, and with nitrogen can put it further. Its conduction edge passes over up to as many empty levels that are spread over fewer than ten atoms.", "run_times": ["r²SCAN and HSE06 on the channel's crystal (4 atoms): 11 s on 16 vCPUs (Intel Xeon).", "melt, quench and vibrations of the glass with PET-MAD, 6 runs (103 atoms): 1,222 to 3,414 s each on 4 vCPUs (AMD EPYC, Intel Xeon).", "r²SCAN relaxation of the glass in the DFT code, 6 runs (103 atoms): 112 to 885 s each on 16 vCPUs (AMD EPYC, Intel Xeon).", "levels of the glass in the DFT code, once with HSE06 and twice with dielectric-dependent PBE0, 6 runs (103 atoms): 249 to 346 s each on 16 vCPUs (AMD EPYC, Intel Xeon).", "melt and quench of the insulator on the channel with PET-MAD, 10 runs (283 atoms): 774 to 5,680 s each on 16 vCPUs (AMD EPYC, Intel Xeon).", "r²SCAN relaxation of the stack in the DFT code, 10 runs (373 atoms): 333 to 715 s each on 16 vCPUs (AMD EPYC, Intel Xeon)."]}